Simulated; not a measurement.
{"reaction": "Sb(NEt2)3 → Sb(NHEt)(NEt2)2 + C2H4", "what": "Loss of an alkene from NEt2 in tris(diethylamido)antimony, in the gas", "ligands": {"NEt2": "diethylamido", "NHEt": "ethylamido"}, "about": "Each species is calculated as one uncharged molecule in vacuum, in its lowest form found, whatever its form in a real solid, liquid or vapour. Molecules are chosen to fill series, and some have never been made.", "series": ["Loss of an alkene from NEt2 in M(NEt2)3, in the gas", "Loss of an alkene from X in SbX3, in the gas"], "method": {"program": "The DFT code, in Gaussian basis sets, with all electrons and scalar relativity (X2C).", "structures": "Shapes, conformers and spins were searched with the learned potential OrbMol-v2. The lowest few of each spin were then relaxed in PBE0-D3(BJ), which also gave the harmonic vibrations. That used x2c-TZVPPall on C and H, and the energies' basis on other atoms.", "energies": "Single points on those structures, each with a search for lower electronic states, in x2c-TZVPPall (quadruple zeta from K on) with added diffuse functions, and with no counterpoise correction. Open shells are unrestricted, and so is a singlet where that lowers it. Each species has the spin that is lowest in ωB97M-V, which is the main method. ωB97M(2) is a double hybrid.", "CCSD(T)": "On restricted Hartree–Fock orbitals, in x2c-TZVPPall, plus MP2's change on going to x2c-QZVPPall with added diffuse functions. Hf to Hg instead have cc-pwCVTZ-PP and cc-pwCVQZ-PP, with core potentials. The valence is correlated, with any shells just under it, and the rest is frozen. It isn't extrapolated to a complete basis.", "thermal_terms": "An ideal gas at 1 bar, of rigid rotors with PBE0-D3(BJ)'s unscaled harmonic vibrations. The entropy of modes under about 100 cm⁻¹ is damped by Grimme's formula. Only one conformer counts, so entropies and free energies of floppy molecules are rough. All the methods share these terms, and the spin–orbit shift.", "charges_and_bond_orders": "Intrinsic charges and spin populations come from the DFT code's own form of intrinsic atomic orbitals, and bond orders are Wiberg–Mayer indices in similar orbitals.", "spin_orbit_coupling": "Its shift is that of self-consistent two-component PBE0, in a triple-zeta basis with spin–orbit core potentials on heavy atoms. A light degenerate radical has its first-order lowering instead, and a free F, Cl or Br atom has its hydride's shift plus that lowering (an atom's from the DFT code's built-in PBE atom)."}, "check_against_measurements": "This kind of step is unchecked, as the check had no such case. On 16 measured enthalpies of reductive elimination (of H2, CH4, SiH4 or a halogen, mostly from groups 13 and 14), ωB97M-V is off by a mean of 11 kJ/mol (3.7%), and passes the marks that were set beforehand.", "check_of_the_search": "Of 139 random reactions that were searched again, with 2.5 times the effort and other random starts, 0 of 263 species and 2 of 32 saddles came out over 4 kJ/mol lower. The largest fall in a barrier was 41 kJ/mol (13%). The reaction enthalpies moved by a mean of 0.1 kJ/mol (0.04%). That leaves out 1 whose repeat hadn't ended.", "products_less_reactants": {"enthalpy_at_298_K_kJ_per_mol": {"ωB97M-V": 77.3, "PBE0-D3(BJ)": 89.3, "r²SCAN-D4": 79.4, "ωB97M(2)": 79.1, "CCSD(T)": 73.9}, "agreement": "The 5 values agree on its sign. They span 15 kJ/mol, or 20% of ωB97M-V's.", "its_parts_kJ_per_mol": {"ωB97M-V electronic energy": 88.1, "spin–orbit shift": 0.0, "PBE0-D3(BJ) zero-point energy": -14.0, "heating to 298 K": 3.2}, "PBE0-D3(BJ)_entropy_at_298_K_J_per_mol_K": 172, "ωB97M-V_Gibbs_energy_at_1_bar_kJ_per_mol": {"298 K": 26, "500 K": -10, "700 K": -45}, "D3(BJ)_dispersion's_part_of_PBE0's_value_kJ_per_mol": 20.4}, "barrier": {"path": "One step, in the reactant's spin, in which a hydrogen moves from the alkyl group's second carbon to the ligand's donor atom, whose bond to that group breaks. No other mechanism was searched, and one may be faster.", "search": "It's the lowest found in 48 tries with the learned potential OrbMol-v2, refined in PBE0-D3(BJ). Only the potential's own saddle, which lies close by, was followed downhill to both sides.", "check_against_measurements": "This kind of step is unchecked, as the check had no such case. A check on 9 measured activation energies (of β-hydride elimination from alkyls of B, Al and Ga, and of the decay of SiH4, Si2H6 and GeH4) missed its marks, as only 5 gave a saddle in PBE0. With ωB97M-V added for such saddles, 9 of the same cases give one, and ωB97M-V is off by a mean of 10 kJ/mol (6.3%), and most on Si2H6, whose saddle lies under its products. Its changes between like molecules are 83% off, and too few are clear for a verdict.", "from_the_separate_reactants_to_the_saddle_without_tunnelling": {"enthalpy_at_298_K_kJ_per_mol": {"ωB97M-V": 260.9, "PBE0-D3(BJ)": 251.5, "r²SCAN-D4": 245.1, "ωB97M(2)": 261.5, "CCSD(T)": 258.2}, "agreement": "The 5 values agree on its sign. They span 16 kJ/mol, or 6% of ωB97M-V's.", "its_parts_kJ_per_mol": {"ωB97M-V electronic energy": 276.2, "spin–orbit shift": -0.1, "PBE0-D3(BJ) zero-point energy": -14.9, "heating to 298 K": -0.3}, "PBE0-D3(BJ)_entropy_at_298_K_J_per_mol_K": -3, "ωB97M-V_Gibbs_energy_at_1_bar_kJ_per_mol": {"298 K": 262, "500 K": 262, "700 K": 262}, "D3(BJ)_dispersion's_part_of_PBE0's_value_kJ_per_mol": -3.2}, "saddle_in_PBE0-D3(BJ)": {"imaginary_wavenumber_cm⁻¹": 809, "breaking": [{"bond": "C–H", "length_Å": 1.736, "order": 0.27}, {"bond": "N–C", "length_Å": 1.542, "order": 0.87}], "forming": [{"bond": "N–H", "length_Å": 1.129, "order": 0.6}], "moving_hydrogen's_intrinsic_charge_e": 0.27, "centre's_intrinsic_charge_e": 1.06, "atoms_Å": "Sb 0.000 0.000 0.000; C 3.261 1.659 1.951; C 2.579 1.718 0.626; N 2.072 0.267 0.496; C 2.987 -0.601 -0.269; C 2.994 -0.356 -1.763; H 2.410 0.194 1.571; H 4.346 1.745 1.918; H 2.838 2.313 2.711; H 1.701 2.366 0.584; H 3.207 1.935 -0.241; H 3.983 -0.443 0.156; H 2.703 -1.634 -0.064; H 2.027 -0.584 -2.217; H 3.243 0.677 -2.006; H 3.739 -0.999 -2.238; C -2.201 -2.821 1.132; C -0.986 -2.752 0.218; N 0.092 -1.897 0.686; C 0.722 -2.299 1.929; C 1.371 -3.672 1.858; H -2.973 -3.457 0.695; H -2.624 -1.826 1.291; H -1.947 -3.236 2.109; H -0.601 -3.763 0.046; H -1.302 -2.389 -0.766; H 0.013 -2.285 2.768; H 1.490 -1.567 2.182; H 2.073 -3.729 1.024; H 0.636 -4.469 1.735; H 1.918 -3.871 2.780; C -1.195 0.308 3.803; C -0.201 1.024 2.903; N -0.635 1.127 1.524; C -1.625 2.148 1.240; C -1.071 3.564 1.216; H -2.155 0.828 3.833; H -1.377 -0.708 3.449; H -0.815 0.253 4.825; H 0.769 0.524 2.942; H -0.009 2.028 3.299; H -2.441 2.085 1.971; H -2.086 1.931 0.270; H -0.333 3.677 0.419; H -1.872 4.288 1.044; H -0.587 3.823 2.158"}}, "rates": {"method": "Transition-state theory for this one path, with no tunnelling or recrossing. It's capped where the step or its reverse would outrun the collisions of hard spheres 5 Å across. It's the forward rate alone, in the high-pressure limit, so a small molecule at a reactor's pressure can be far slower, and a surface far faster. The rates aren't checked against measurements, and an error of 10 kJ/mol changes one 8-fold at 300 °C. The methods share their entropies, whose error can be tenfold too, and isn't in the spread.", "200 °C": {"log10_of_the_rate_per_s": {"ωB97M-V": -15.9, "PBE0-D3(BJ)": -14.9, "r²SCAN-D4": -14.2, "ωB97M(2)": -16.0, "CCSD(T)": -15.6}, "spread_across_methods_in_powers_of_ten": 1.8, "in_ωB97M-V": {"set_by": "the saddle", "ΔH_kJ_per_mol": 261, "log10_of_the_prefactor_of_exp(−ΔH/RT)_per_s": 12.9}}, "300 °C": {"log10_of_the_rate_per_s": {"ωB97M-V": -10.8, "PBE0-D3(BJ)": -9.9, "r²SCAN-D4": -9.4, "ωB97M(2)": -10.8, "CCSD(T)": -10.5}, "spread_across_methods_in_powers_of_ten": 1.5, "in_ωB97M-V": {"set_by": "the saddle", "ΔH_kJ_per_mol": 261, "log10_of_the_prefactor_of_exp(−ΔH/RT)_per_s": 13.0}}, "400 °C": {"log10_of_the_rate_per_s": {"ωB97M-V": -7.2, "PBE0-D3(BJ)": -6.5, "r²SCAN-D4": -6.0, "ωB97M(2)": -7.2, "CCSD(T)": -7.0}, "spread_across_methods_in_powers_of_ten": 1.3, "in_ωB97M-V": {"set_by": "the saddle", "ΔH_kJ_per_mol": 261, "log10_of_the_prefactor_of_exp(−ΔH/RT)_per_s": 13.1}}}, "species": [{"species": "Sb(NEt2)3", "name": "tris(diethylamido)antimony", "formula": "C12H30N3Sb", "spin": "singlet", "starts_relaxed": {"by the learned potential": 52, "by DFT, until clearly higher": 2}, "in_PBE0-D3(BJ)": {"bonds_to_the_centre": [{"ligand": "NEt2", "count": 1, "distances_Å": {"Sb–N": 2.041}, "bond_order": 0.8, "relaxed_force_constant_N_per_m": 249, "ligand's_intrinsic_charge_e": -0.36}, {"ligand": "NEt2", "count": 1, "distances_Å": {"Sb–N": 2.028}, "bond_order": 0.84, "relaxed_force_constant_N_per_m": 259, "ligand's_intrinsic_charge_e": -0.36}, {"ligand": "NEt2", "count": 1, "distances_Å": {"Sb–N": 2.017}, "bond_order": 0.84, "relaxed_force_constant_N_per_m": 286, "ligand's_intrinsic_charge_e": -0.36}], "angles_degrees": {"N–Sb–N": [92, 93, 106]}, "centre's_charge_e": {"intrinsic": 1.09, "Bader": 1.61}, "dipole_moment_D": 0.22, "highest_filled_level_eV": -5.71, "orbital_gap_eV": 5.48, "zero_point_energy_kJ_per_mol": 1093.8, "entropy_at_298_K_J_per_mol_K": 663, "strongest_harmonic_infrared_bands_[cm⁻¹,km/mol]": [[1038, 212], [2973, 130], [3045, 199], [3119, 220], [3126, 150]], "atoms_Å": "Sb 0.000 0.000 0.000; C 3.561 1.702 1.700; C 2.441 1.600 0.677; N 1.963 0.241 0.503; C 2.901 -0.680 -0.112; C 3.368 -0.317 -1.516; H 3.244 1.286 2.658; H 4.457 1.166 1.379; H 3.841 2.746 1.852; H 1.598 2.206 1.016; H 2.780 2.049 -0.269; H 3.776 -0.790 0.540; H 2.425 -1.664 -0.139; H 2.520 -0.230 -2.200; H 3.911 0.629 -1.535; H 4.037 -1.088 -1.905; C -2.331 -2.674 1.250; C -1.146 -2.705 0.294; N -0.007 -1.905 0.695; C 0.663 -2.305 1.914; C 1.297 -3.685 1.830; H -3.154 -3.280 0.864; H -2.691 -1.651 1.385; H -2.066 -3.067 2.234; H -0.832 -3.745 0.139; H -1.476 -2.351 -0.689; H -0.013 -2.278 2.781; H 1.444 -1.567 2.112; H 1.982 -3.746 0.982; H 0.551 -4.474 1.719; H 1.861 -3.895 2.742; C -1.093 0.438 3.863; C -0.136 1.075 2.866; N -0.645 1.162 1.517; C -1.798 2.006 1.299; C -1.526 3.490 1.497; H -2.003 1.028 3.988; H -1.384 -0.561 3.533; H -0.621 0.352 4.843; H 0.792 0.499 2.832; H 0.149 2.072 3.231; H -2.638 1.706 1.943; H -2.147 1.847 0.273; H -0.731 3.827 0.829; H -2.424 4.076 1.289; H -1.221 3.710 2.522"}}, {"species": "Sb(NHEt)(NEt2)2", "name": "bis(diethylamido)(ethylamido)antimony", "formula": "C10H26N3Sb", "spin": "singlet", "starts_relaxed": {"by the learned potential": 52, "by DFT, until clearly higher": 2}, "in_PBE0-D3(BJ)": {"bonds_to_the_centre": [{"ligand": "NHEt", "count": 1, "distances_Å": {"Sb–N": 2.034}, "bond_order": 0.82, "relaxed_force_constant_N_per_m": 248, "ligand's_intrinsic_charge_e": -0.36}, {"ligand": "NEt2", "count": 2, "distances_Å": {"Sb–N": 2.027}, "bond_order": 0.84, "relaxed_force_constant_N_per_m": 250, "ligand's_intrinsic_charge_e": -0.37}], "angles_degrees": {"N–Sb–N": [90, 91, 108]}, "centre's_charge_e": {"intrinsic": 1.09, "Bader": 1.6}, "dipole_moment_D": 0.19, "highest_filled_level_eV": -5.66, "orbital_gap_eV": 5.41, "zero_point_energy_kJ_per_mol": 945.6, "entropy_at_298_K_J_per_mol_K": 616, "strongest_harmonic_infrared_bands_[cm⁻¹,km/mol]": [[1239, 114], [2976, 107], [3046, 135], [3114, 128], [3123, 194]], "atoms_Å": "Sb 0.000 0.000 0.000; C 1.463 3.332 -0.421; C 0.070 3.022 0.103; N -0.038 1.820 0.907; H 1.826 2.528 -1.067; H 2.173 3.442 0.403; H 1.473 4.260 -0.999; H -0.624 2.923 -0.737; H -0.292 3.874 0.692; H 0.601 1.829 1.693; C -0.815 -3.353 1.633; C 0.204 -2.261 1.924; N -0.280 -0.902 1.794; C -1.355 -0.509 2.682; C -0.968 -0.543 4.152; H -1.672 -3.298 2.305; H -0.364 -4.341 1.753; H -1.187 -3.273 0.609; H 0.614 -2.411 2.931; H 1.055 -2.381 1.244; H -1.636 0.512 2.421; H -2.253 -1.127 2.532; H -1.787 -0.164 4.766; H -0.087 0.078 4.330; H -0.742 -1.554 4.496; C -3.648 1.979 -1.097; C -2.888 1.033 -0.179; N -1.812 0.328 -0.840; C -2.181 -0.524 -1.950; C -3.152 -1.646 -1.608; H -4.388 2.543 -0.526; H -4.181 1.446 -1.887; H -2.966 2.688 -1.570; H -2.447 1.610 0.636; H -3.602 0.336 0.285; H -2.605 0.079 -2.764; H -1.263 -0.961 -2.358; H -4.115 -1.256 -1.275; H -2.754 -2.275 -0.810; H -3.335 -2.274 -2.483"}}, {"species": "C2H4", "name": "ethylene", "formula": "C2H4", "smiles": "C=C", "spin": "singlet"}], "run_times": ["search over shapes, conformers and spins, with the learned potential OrbMol-v2, 3 runs (6 to 46 atoms): 14 to 1,111 s each on 4 vCPUs (AMD EPYC).", "PBE0-D3(BJ) relaxations and vibrations, in the DFT code, 2 runs (40 to 46 atoms): 760 to 776 s each on 16 vCPUs (AMD EPYC).", "single points in four functionals, with PBE0's charges and bond orders, in the DFT code, 3 runs (40 to 46 atoms): 349 to 465 s each on 16 vCPUs (AMD EPYC).", "PBE0-D3(BJ) relaxations and vibrations, in the DFT code (6 atoms): 10 s on 4 vCPUs (AMD EPYC).", "single points in four functionals, with PBE0's charges and bond orders, in the DFT code (6 atoms): 17 s on 4 vCPUs (AMD EPYC).", "PBE0 single points without and with spin–orbit coupling, in the DFT code, 3 runs (40 to 46 atoms): 33 to 48 s each on 16 vCPUs (AMD EPYC).", "CCSD(T) in a triple-zeta basis, and MP2 in a quadruple-zeta one, in the DFT code, 3 runs (40 to 46 atoms): 107 to 237 s each on one H200.", "PBE0 single points without and with spin–orbit coupling, in the DFT code (6 atoms): 3 s on 4 vCPUs (AMD EPYC).", "CCSD(T) in a triple-zeta basis, and MP2 in a quadruple-zeta one, in the DFT code (6 atoms): 5 s on 4 vCPUs (AMD EPYC).", "search for the saddle point, with the learned potential OrbMol-v2 (46 atoms): 1,951 s on 4 vCPUs (AMD EPYC).", "PBE0-D3(BJ) saddle search and vibrations, in the DFT code (46 atoms): 681 s on 16 vCPUs (AMD EPYC)."]}